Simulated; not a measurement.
{"formula": "MgPd9Al2", "space_group": "P4/mmm", "property": "plasma frequency and Fermi velocity", "method": {"name": "r²SCAN", "program": "The DFT code and BoltzTraP2 26.3.1", "known_error": "In our tests on 28 metals, its plasma frequencies missed the measured ones by 13% in the median and were mostly too high, most of all in the magnets Fe and FeSn, at 1.7 and 2.6 times the measured."}, "notes": ["BoltzTraP2 interpolated the bands from 1836 irreducible k-points. The sums over the Fermi surface are at 300 K, without spin–orbit coupling. The plasma frequency is Drude's, unscreened. All electrons are taken to have one mean free path λ, which isn't calculated. Correlations that make electrons heavier are left out."], "structure": {"cell": {"a": 3.907, "c": 11.583}, "sites": [["Mg", "1a", 0, 0, 0], ["Pd", "1c", 0.5, 0.5, 0], ["Pd", "2e", 0, 0.5, 0.5], ["Pd", "2h", 0.5, 0.5, 0.3363], ["Pd", "4i", 0, 0.5, 0.1732], ["Al", "2g", 0, 0, 0.3343]], "relaxed_in": "r²SCAN", "starting_structure": "a calculated one from the Alexandria database"}, "values": {"plasma_frequency_eV": 4.81, "rms_fermi_velocity_1e5_m_per_s": 3.99, "resistivity_times_mean_free_path_1e-16_ohm_m2": 10.0, "lowest_plasma_frequency_eV": 4.45, "highest_plasma_frequency_eV": 4.98, "resistivity_times_mean_free_path_along_best_axis_1e-16_ohm_m2": 9.64, "resistivity_times_mean_free_path_along_worst_axis_1e-16_ohm_m2": 10.8}, "ground_state": {"method": "r²SCAN", "program": "dft", "energy_above_hull_meV_per_atom": 37, "magnetic_order": "none"}, "notes_on_the_results": {"notes": ["The plasma frequency is 4.98 eV in the ab plane and 4.45 along c, with a root mean square of 4.81. On their own k-mesh, these sums have 0.82 states per eV and atom at the Fermi level.", "The resistivity times λ is 9.64 × 10⁻¹⁶ Ω m² in the ab plane and 10.8 along c, with a harmonic mean of 10.0."]}, "run_times": {"this_property": ["r²SCAN single point with band energies (12 atoms, 256 k-points, bands at 56 k-points): 15 s on 4 vCPUs (AMD EPYC).", "r²SCAN single point with band energies, 10 runs (12 atoms, 256 k-points): from 12 s (bands at 126 k-points) to 27 s (bands at 760 k-points) on 16 vCPUs (AMD EPYC), summing to 3.1 min.", "BoltzTraP2, band interpolation and Boltzmann transport, 5 runs (12 atoms, 10 bands): from 7 s (56 irreducible k-points) to 33 s (1,836 irreducible k-points) on 4 vCPUs (AMD EPYC), summing to 65 s.", "Together these used 54 vCPU-minutes."]}}